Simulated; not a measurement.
{"formula": "Ti6MnSe2", "space_group": "P-62m", "property": "relaxed structure and formation energy", "method": {"name": "r²SCAN", "program": "dft", "known_error": "On magnetic metals in our tests, it missed measured formation enthalpies by 0.08 eV per atom and volumes by 2% on average. Its competing phases and elements may have used any of our builds. Put on one zero, their energies agreed within 0.13 meV per atom in nine of ten, but about one magnetic run in fifty ended in another state."}, "notes": ["A learned potential took the relaxation's first steps, and DFT finished it. No distortion of lower symmetry was looked for, except any that an order of spins or orbitals brings, so the crystal may be unstable against one.", "The hull is built from a list of measured and predicted phases of these elements, in the same method. Most of those were relaxed by a learned potential and then loosely by DFT, which in a few left the potential's cell as it was.", "In our tests the cohesive energies of 22 transition metals missed by 0.4 eV per atom on average, and a compound carries its elements' errors in proportion.", "The states at the Fermi level are averaged over about 0.1 eV.", "A label such as Ti1 counts that element's sites, in the structure's order.", "Our list of phases has no other structure of this formula, so none was compared.", "r²SCAN can give a metal moments that are too large, or that the real one lacks, and can choose the wrong order."], "values": {"formation_energy_eV_per_atom": -0.617, "energy_above_hull_meV_per_atom": 33, "cohesive_energy_eV_per_atom": 4.66, "band_gap_eV": 0.0, "states_at_fermi_level_per_eV_per_atom": 0.6, "unenhanced_sommerfeld_coefficient_mJ_per_K2_per_mol_of_atoms": 1.42, "density_g_per_cm3": 5.88, "volume_Å3_per_atom": 15.7, "magnetic_order": "ferromagnetic", "kind_of_order_is_decided_in_this_method": true, "net_moment_μB_per_formula_unit": 2.39, "dimensions_of_bonding": 3, "is_polar": false, "nearest_neighbours_Å": {"Ti–Mn": 2.42, "Ti–Se": 2.65}, "neighbours": {"Ti1": "4 Se at 2.69 Å, 1 Mn at 2.87 Å and 8 Ti (2 at 2.89, 4 at 3.03 and 2 at 3.40 Å)", "Ti2": "2 Mn at 2.42 Å, 2 Se at 2.65 Å and 10 Ti (8 at 2.89 to 3.03 and 2 at 3.40 Å)", "Mn": "9 Ti (6 at 2.42 and 3 at 2.87 Å)", "Se": "9 Ti (3 at 2.65 and 6 at 2.69 Å)"}, "shortest_distances_of_other_pairs_Å": {"Mn–Mn": 3.4}, "lowest_mixture_of_other_formulas": [{"formula": "Ti45Se16", "space_group": "C2/m", "share_of_atoms": 0.521, "formation_energy_eV_per_atom": -0.739, "structure_is_from": "the Materials Project"}, {"formula": "Ti2Se", "space_group": "Pnnm", "share_of_atoms": 0.256, "formation_energy_eV_per_atom": -0.927, "structure_is_from": "the Materials Project"}, {"formula": "TiMn", "space_group": "Pm-3m", "share_of_atoms": 0.222, "formation_energy_eV_per_atom": -0.124, "structure_is_by_analogy": true}], "energy_above_that_mixture_meV_per_atom": 33}, "structure": {"cell": {"a": 6.926, "c": 3.401}, "sites": [["Ti", "3f", 0.4147, 0, 0], ["Ti", "3g", 0.7521, 0, 0.5], ["Mn", "1a", 0, 0, 0], ["Se", "2d", "1/3", "2/3", 0.5]], "relaxed_in": "r²SCAN", "before_relaxation": {"source": "a calculated one from the Open Quantum Materials Database", "space_group": "P-62m", "cell": {"a": 7.026, "c": 3.274}, "sites": [["Ti", "3f", 0.4074, 0, 0], ["Ti", "3g", 0.7502, 0, 0.5], ["Mn", "1a", 0, 0, 0], ["Se", "2d", "1/3", "2/3", 0.5]]}}, "notes_on_the_results": {"notes": ["Through its 4 Se, Ti1 shares edges with 8 Ti, and corners with 16 Ti (Ti–Se–Ti 69 to 141°). Through its 2 Se, Ti2 shares edges with 2 Ti, and corners with 12 Ti (Ti–Se–Ti 69 to 141°). That count leaves out Mn.", "The formation energy is relative to ω-Ti (lower in r²SCAN than its usual form), antiferromagnetic δ-Mn (lower in r²SCAN than its usual form) and trigonal Se.", "The relaxed crystal is itself among the listed phases, one from OQMD."]}, "run_times": {"relaxation_and_ground_state": ["The learned potential PET-OMat, first guess at the structure, which DFT may not use (9 atoms): 9 s on 4 vCPUs (AMD EPYC).", "r²SCAN single point, 8 runs (9 atoms): from 15 s (432 k-points, light settings) to 52 s (960 k-points, spin-polarised) on 4 vCPUs (AMD EPYC), summing to 3.9 min.", "r²SCAN single point, 12 runs (spin-polarised): from 20 s (18 atoms, 6×6×6 k-mesh, light settings) to 1.8 min (36 atoms, 144 k-points, light settings) on 16 vCPUs (AMD EPYC), summing to 10 min.", "r²SCAN relaxation, 4 runs (spin-polarised): from 20 s (9 atoms, 396 k-points, 6 steps) to 80 s (36 atoms, 64 k-points, 5 steps) on 16 vCPUs, summing to 3.8 min.", "r²SCAN single point with band energies (9 atoms, 960 k-points, bands at 158 k-points, spin-polarised): 29 s on 16 vCPUs (AMD EPYC).", "Together these used 4.1 vCPU-hours."]}}